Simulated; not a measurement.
{"formula": "MnInO3", "space_group": "P6_3/mmc", "property": "core-level binding energy in X-ray photoemission", "of": {"line": "In 3d5/2"}, "method": {"name": "r²SCAN+U (U = 1.7 eV on Mn) without the valence electrons' spin–orbit coupling, with a core electron taken out of one atom in a supercell of 80 atoms, and the valence electrons relaxed (ΔSCF)", "program": "dft", "known_error": "We have set no line with a U against a measurement. Without one, r²SCAN's own energies in crystals with a gap were usually too high, by up to 1.3 eV for a 1s line and 3.8 for others."}, "notes": ["The spins were started in the crystal's antiferromagnetic order.", "Counted from the valence band's top, an energy tells as much of that top as of the atom's charge, and a spectrum that is counted from the Fermi level would lie higher.", "The energies are the calculation's own, with no measured line to set their scale. In the supercell, the DFT code's search for a lower state of the electrons was off. Satellites, vibrations and surfaces are left out.", "The remaining notes are on the crystal's structure and ground state.", "Another structure of this formula, one from the Materials Project in space group P6_3cm, lies 6 meV per atom below the crystal.", "A real form can lie above another if it is made at high pressure or temperature. DFT can also misrank two forms, as r²SCAN puts rutile above anatase, and hcp Co above bcc.", "In our tests on oxides, the gap in r²SCAN with a U missed measured ones by 0.5 eV on average, and was about as often too wide as too narrow.", "r²SCAN+U can choose the wrong magnetic order, or give one to a crystal that really has none."], "caution": "The crystal's structure or ground state is in some doubt; see the notes after the results.", "structure": {"cell": {"a": 3.403, "c": 11.599}, "sites": [["Mn", "2c", "1/3", "2/3", 0.25], ["In", "2a", 0, 0, 0], ["O", "2b", 0, 0, 0.25], ["O", "4f", "1/3", "2/3", 0.0852]], "relaxed_in": "r²SCAN+U (U = 1.7 eV on Mn)", "starting_structure": "a calculated one from the Materials Project"}, "values": {"binding_energy_from_the_valence_band_top_eV": 443.87, "counted_from": "the valence band's top"}, "ground_state": {"method": "r²SCAN+U", "program": "dft", "energy_above_hull_meV_per_atom": 7, "magnetic_order": "antiferromagnetic", "kind_of_order_is_decided_in_this_method": false}, "notes_on_the_results": {"notes": ["The same calculation in plain r²SCAN gives 444.35 eV.", "The hole leaves the supercell charged. The DFT code adds 0.30 eV for its periodic images, with the electrons' permittivity of 5.7 to 8.0 that it gives in PBEsol+U.", "The remaining notes are on the crystal's structure and ground state.", "The magnetic order is undecided, since the states that were compared may fill their orbitals differently.", "In rougher runs, whose k-points may differ, another magnetic order lies only 1.0 meV per Mn below the one that is given, and has a gap in r²SCAN+U that is about 0.4 eV wider.", "In its magnetic order, a distortion strains the crystal by up to 0.6%, which is averaged out in the structure that is given."]}, "run_times": {"this_property": ["r²SCAN+U single point (20 atoms, 32 k-points, spin-polarised): 12 s on 4 vCPUs (AMD EPYC).", "PBEsol+U DFPT permittivity and Born charges with their ground state (20 atoms, 162 k-points, further k-points of its own for the field's response, spin-polarised): 60 s on 16 vCPUs (AMD EPYC).", "pydefect, image-charge correction: 2 s on 4 vCPUs (AMD EPYC).", "r²SCAN+U ΔSCF core-level binding energy from a ground state and a core-hole run (80 atoms, 8 k-points, spin-polarised): 2.9 min on 16 vCPUs (AMD EPYC).", "r²SCAN single point (20 atoms, 32 k-points, spin-polarised): 21 s on 4 vCPUs (AMD EPYC).", "r²SCAN ΔSCF core-level binding energy from a ground state and a core-hole run (80 atoms, 8 k-points, spin-polarised): 3.9 min on 16 vCPUs (AMD EPYC).", "Together these used 2.1 vCPU-hours."]}}